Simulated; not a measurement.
{"film": "amorphous Ga–Zn oxide (Ga:Zn = 1:5)", "defect": "one H in an oxygen vacancy", "method": "Plane-wave PAW DFT in VASP 6.6.1, with the potentials In_d, Ga_d_GW, Zn, O and H, at 450 eV, in a periodic amorphous cell of about 72 metal atoms, made self-consistent at the one k-point (¼, ¼, ¼). Each run begins with a rough one in PBEsol, which in a charged cell gives a BRMIX warning, as it starts from neutral atoms. Every run is a single point at a structure that r²SCAN relaxed in our DFT code, in a cell that a learned potential had quenched. A defect's structure is a minimum from a search about one site. It needn't be the lowest there, nor its charge the stable one. The cell has one defect for about 100 O, and a uniform background cancels any charge. Its O are matched to the perfect film's by the least movement, which also names any vacant site, and a distance from the defect is from the nearest of that site and its H. r²SCAN and LAK are meta-GGAs, and HSE06 is a screened hybrid. A quadrupole coupling, as NMR sees it, is C_Q = eQV_zz/h, where V_zz is the largest principal value in size of the electric field gradient at the nucleus, with the atoms at rest and no spin. η is that tensor's asymmetry, from 0 to 1, and near 1 the sign of C_Q means little. Q is 2.85783 for ²H, −25.58 for ¹⁷O, 772 for ¹¹⁵In, 107 for ⁷¹Ga and 122 for ⁶⁷Zn, in mb (Pyykkö, Mol. Phys. 116, 1328, 2018), the last good to 8%. The cores are frozen, so their polarisation is left out. The atoms described are any H, any hydroxyl's O, the nearest metal to any H on metal and, where electrons are trapped, the nearby metal or pair of metals whose spheres gain most s electrons in r²SCAN. Beside an H, those must also match the metals that hold the electrons in our DFT code. If that leaves no O or no metal, the most changed one is added, which is that within 4 Å whose 1s level the defect moves most, up or down. In, Ga and Zn count as bonded to O within 2.65, 2.35 and 2.5 Å, and to H within 2.45, 2.2 and 2.25, and H to O within 1.3.", "film's_making": "The film is modelled by 7 cubic, periodic and stoichiometric cells of 150 atoms, with no surface and no hydrogen of their own. A learned potential cooled each from a melt, at 30 K/ps from 1,900 to 700 K, at no pressure. Most compositions were cooled more slowly, but those like this one then tend to crystallise. 1 more of this film's cells was dropped for beginning to crystallise. r²SCAN relaxed the cells to zero pressure, though a cube keeps a shear stress of about 1 GPa, and aged them: it put a vacancy (neutral, and +2) or a proton at each O, or a hydride beside each metal atom, relaxed, undid that and relaxed again, and kept any form that was over 0.04 eV lower with no O–O or metal–metal bond. A wider search can still find lower ones. A sputtered or ALD film isn't made so, and its structure may differ.", "known_errors": "Against PySCF's r²SCAN with all electrons in 11 small molecules, the gradients at In, Ga and Zn were on average 10 to 12% too small with the usual potentials, and 2 to 4% with semicore ones, which free the next s and p shells. With either they were about 4% too small at O, and 3% too large at H. In four cells of amorphous InGaZnO₄, semicore potentials raised In's by 10%, Ga's by 9% and Zn's by 4%. No value here is corrected for that. In five defects' cells with the usual potentials, a cutoff of 600 eV or four k-points moved an element's in r²SCAN by under 1% on average. No larger cell was tried, and no second code has repeated a film.", "lab_check": "Against seven measured couplings of Zn, Ga and O in crystalline oxides and hydroxides, r²SCAN's median miss was 20%, which misses our bar of 15%, LAK's 20% and HSE06's 18%. r²SCAN's were 20 to 26% too small at three Ga, 43% at the one Zn, and up to 17% too large at three O. With semicore potentials, which we tried afterwards, its median miss was 18%. We found none at In or H, or in a film.", "series": "Quadrupole couplings: single H atoms in oxygen vacancies in amorphous Ga–Zn oxide (Ga:Zn = 1:5)", "cell": {"name": "cell 3, site 84", "atoms_with_no_defect": "Ga12 Zn60 O78", "side_Å": 12.41, "film's_density_g/cm³": 5.27}, "charge": "−1", "hydrogen_is": "H on metal", "metals_about_the_vacant_site_in_the_perfect_film": "Ga2Zn", "atoms_within_4_Å_of_the_defect_or_described_below,_by_their_numbers_in_this_cell,_xyz_in_Å": "the vacant site: -0.15 -0.04 0.00; H 149: 0.00 0.00 0.00; Ga 4: 0.21 -0.48 -1.53; Zn 31: 1.31 1.11 0.82; O 132: 0.62 1.06 -2.50; O 108: 1.52 -1.80 -1.49; O 106: 0.53 0.79 2.63; O 94: -1.26 -1.58 2.09; O 112: -1.33 -0.87 -2.46; Ga 9: -2.63 -0.47 1.37; O 90: 2.83 -0.10 0.44; Zn 59: 2.11 -1.97 0.42; O 91: -2.37 1.26 1.84; O 86: 1.25 2.95 0.28; Zn 54: 0.13 2.91 -1.43; O 114: -3.32 -0.85 -0.24; Ga 3: 0.30 -1.06 3.13; Ga 5: -3.06 -0.43 -1.95; O 142: 1.96 -1.61 2.51; Zn 24: -2.29 2.88 -0.98; Zn 20: -1.20 1.45 3.38; Zn 42: -1.18 1.28 -3.57", "about_this_form": ["Its H is bonded as at charge +1, and metals nearby trap the two further electrons. Except in Ga-rich films with no In, such forms nearly always lie over their site's form at +1 in HSE06, even with the Fermi level at the conduction edge."], "nuclei": [{"nucleus": "²H of atom 149", "is": "an H on metal", "neighbours_(and_how_many_O_each_metal_has)": "Ga at 1.62 Å (3 O), Zn at 1.90 Å (3 O); nearest O at 2.78 and 2.78 Å", "C_Q_MHz": {"r²SCAN": 0.063, "LAK": 0.066, "HSE06": 0.064}, "η": {"r²SCAN": 0.29, "LAK": 0.28, "HSE06": 0.3}}, {"nucleus": "¹⁷O of atom 114", "is": "the most changed O within 4 Å", "neighbours_(and_how_many_O_each_metal_has)": "Ga at 1.78 Å (4 O), Ga at 1.79 Å (4 O)", "from_the_defect_Å": 3.28, "in_the_perfect_film": "Ga at 1.83 Å (4 O), Ga at 1.86 Å (4 O), Zn at 1.95 Å (5 O)", "moved_from_there_Å": 0.42, "in_the_perfect_film_in_r²SCAN": {"C_Q_MHz": 4.26, "η": 0.81}, "C_Q_MHz": {"r²SCAN": -5.5, "LAK": -5.06, "HSE06": -5.77}, "η": {"r²SCAN": 0.77, "LAK": 0.77, "HSE06": 0.75}}, {"nucleus": "⁷¹Ga of atom 4", "is": "the nearest metal to an H on metal", "neighbours": "O at 1.84, 1.86 and 1.87 Å; H at 1.62 Å; nearest metal Zn at 3.04 Å", "from_the_defect_Å": 1.62, "in_the_perfect_film": "O at 1.82, 1.84, 1.84 and 1.85 Å; nearest metal Zn at 3.05 Å", "moved_from_there_Å": 0.19, "in_the_perfect_film_in_r²SCAN": {"C_Q_MHz": -7.5, "η": 0.56}, "C_Q_MHz": {"r²SCAN": -9.2, "LAK": -9.1, "HSE06": -9.7}, "η": {"r²SCAN": 0.89, "LAK": 0.92, "HSE06": 0.88}}, {"nucleus": "⁶⁷Zn of atom 24", "is": "a metal with a share of the trapped electrons", "neighbours": "O at 1.87 Å; nearest metal Zn at 2.45 Å", "from_the_defect_Å": 3.75, "in_the_perfect_film": "O at 1.85, 1.95, 2.20, 2.25 and 2.32 Å; nearest metal Zn at 2.69 Å", "moved_from_there_Å": 3.2, "s_electrons_gained_in_r²SCAN": 0.18, "in_the_perfect_film_in_r²SCAN": {"C_Q_MHz": -32.5, "η": 0.37}, "C_Q_MHz": {"r²SCAN": -50.8, "LAK": -51.1, "HSE06": -53.2}, "η": {"r²SCAN": 0.1, "LAK": 0.1, "HSE06": 0.1}}, {"nucleus": "⁶⁷Zn of atom 54", "is": "a metal with a share of the trapped electrons", "neighbours": "O at 2.02, 2.05 and 2.19 Å; nearest metal Zn at 2.45 Å", "from_the_defect_Å": 3.25, "in_the_perfect_film": "O at 1.96, 1.97, 2.02 and 2.06 Å; nearest metal Zn at 2.90 Å", "moved_from_there_Å": 0.43, "s_electrons_gained_in_r²SCAN": 0.09, "in_the_perfect_film_in_r²SCAN": {"C_Q_MHz": -19.3, "η": 0.77}, "C_Q_MHz": {"r²SCAN": 20.5, "LAK": 21.0, "HSE06": 21.2}, "η": {"r²SCAN": 0.8, "LAK": 0.81, "HSE06": 0.84}}], "other_atoms_within_4_Å": {"columns": "the atom (and its neighbours), its distance from the defect in Å, C_Q in MHz in the perfect film in r²SCAN, the same here in r²SCAN, LAK and HSE06, and η here in r²SCAN", "rows": ["Zn 31 (3 O and 1 H, was 4 O) 1.90 -14.3 28.0 28.4 28.4 0.52", "O 132 (GaZn3) 2.78 2.67 2.86 2.70 2.98 0.46", "O 108 (GaZn3) 2.78 -3.14 -3.49 -3.34 -3.66 0.23", "O 106 (GaZn3) 2.80 -2.32 -2.45 -2.33 -2.54 0.97", "O 94 (Ga3) 2.82 6.20 5.79 5.44 5.96 0.43", "O 112 (Ga2Zn2) 2.86 4.00 4.22 3.94 4.38 0.79", "Ga 9 (4 O) 2.86 13.6 -23.5 -23.5 -24.5 0.92", "O 90 (Zn4) 2.87 2.12 2.48 2.43 2.49 0.56", "Zn 59 (4 O) 2.92 44.3 47.1 48.0 47.4 0.37", "O 91 (GaZn2, was GaZn3) 3.16 4.27 -3.03 -2.88 -3.18 0.56", "O 86 (Zn4) 3.21 2.05 -2.39 -2.23 -2.50 0.51", "Ga 3 (4 O) 3.32 -19.7 -18.9 -19.1 -19.7 0.73", "Ga 5 (4 O) 3.53 11.7 -17.3 -17.3 -18.1 0.73", "O 142 (GaZn3) 3.57 -2.39 -2.79 -2.66 -2.92 0.60", "Zn 20 (4 O) 3.84 28.3 26.9 27.4 27.1 0.46", "Zn 42 (5 O) 3.95 22.8 10.3 10.5 10.7 0.46"]}, "run_times": ["r²SCAN ground state, with core levels and field gradients, in VASP, 2 runs (150 atoms): 329 to 534 s each on 16 vCPUs (AMD EPYC).", "LAK ground state, with core levels and field gradients, in VASP (150 atoms): 372 s on 16 vCPUs (AMD EPYC).", "HSE06 ground state, with core levels and field gradients, in VASP (150 atoms): 2,991 s on 16 vCPUs (AMD EPYC)."]}